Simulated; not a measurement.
{"formula": "Sr2CdTeO6", "space_group": "P2_1/c", "property": "Seebeck coefficient against doping and temperature", "of": {"carriers": "electrons"}, "method": {"name": "Boltzmann equation at a constant relaxation time, on r²SCAN's bands with spin–orbit coupling", "program": "The DFT code and BoltzTraP2 26.3.1", "known_error": "In our only tests with gaps over 1 eV in r²SCAN, on three oxides and TiCoSb, whose gaps reach 2.2 eV, it fell short of all 14 measured coefficients, typically by a third. Our checks add no k-points between the lines that a note describes, so a value can occasionally be off by several times what they show, above all where many bands cross near an edge, as in a supercell."}, "notes": ["Each mass is that of one parabolic band with as many electrons and the same conductivity or Seebeck coefficient.", "The values without an axis are for grains of all orientations side by side. In so low a symmetry the axes are the conductivity's principal ones, which are found anew at each doping and temperature.", "While one sign of carrier conducts, the coefficient depends on how the relaxation time changes with energy, and not on its length. The second set of values has scattering in proportion to the density of states, which in doped crystals missed measurements by more, nearly always falling short, and sometimes had the wrong sign.", "The highest power factor is sought among the dopings of 10¹⁷ to 10²¹ per cm³ that give the coefficient the carriers' own sign, and leave the Fermi level within 0.5 eV of the gap.", "Doping only moves the Fermi level in the static crystal's bands, which is crude at 10²¹ per cm³. Phonon drag and polarons are left out, and whether the crystal can be so doped or so heated isn't calculated.", "The remaining notes are on the crystal's structure and ground state.", "The gap in r²SCAN is typically 20 to 30% too narrow, by our tests."], "values": {"net_doping_per_cm3": [1e+18, 1e+19, 1e+20, 1e+21], "seebeck_coefficient_microvolt_per_K": {"300 K": [-380, -192, -58, null], "600 K": [-470, -276, -108, null], "900 K": [-524, -328, -148, null]}, "seebeck_coefficient_with_scattering_by_density_of_states_microvolt_per_K": {"300 K": [-335, null, -37, null], "600 K": [-423, -230, -74, null], "900 K": [-475, -279, -106, null]}, "seebeck_coefficient_by_axis_microvolt_per_K": {"best conducting": {"300 K": [-380, -192, -58, null], "600 K": [-470, -276, -108, null], "900 K": [-524, -328, -148, null]}, "second": {"300 K": [-380, null, null, null], "600 K": [null, null, -108, null], "900 K": [null, null, -148, null]}, "third": {"300 K": [null, -192, null, null], "600 K": [-471, -276, null, null], "900 K": [-525, -328, -148, null]}}, "conductivity_over_relaxation_time_1e18_per_ohm_m_s": {"300 K": [0.067, 0.67, null, null], "600 K": [0.065, 0.65, 6.2, null], "900 K": [0.064, 0.63, 6.1, null]}, "conductivity_over_relaxation_time_by_axis_1e18_per_ohm_m_s": {"best conducting": {"300 K": [0.073, 0.73, 6.9, null], "600 K": [0.071, 0.71, 6.8, null], "900 K": [0.069, 0.69, 6.7, null]}, "second": {"300 K": [0.066, null, null, null], "600 K": [null, null, 6.1, null], "900 K": [null, null, 6.0, null]}, "third": {"300 K": [null, 0.61, null, null], "600 K": [0.06, 0.6, null, null], "900 K": [0.059, 0.58, 5.7, null]}}, "fermi_level_above_the_conduction_band_bottom_eV": {"300 K": [-0.05, 0.02, 0.18, null], "600 K": [-0.15, -0.03, 0.17, null], "900 K": [-0.28, -0.09, 0.15, null]}, "conductivity_mass_in_electron_masses": {"300 K": [0.42, 0.42, null, null], "600 K": [0.43, 0.43, 0.45, null], "900 K": [0.44, 0.45, 0.46, null]}, "seebeck_mass_in_electron_masses": {"300 K": [0.41, 0.41, 0.42, null], "600 K": [0.42, 0.42, 0.43, null], "900 K": [0.42, 0.42, 0.43, null]}, "highest_power_factor_over_relaxation_time_1e10_W_per_m_K2_s": {"300 K": null, "600 K": 7.5, "900 K": 13}, "doping_at_that_power_factor_per_cm3": {"300 K": null, "600 K": 7e+19, "900 K": 1e+20}, "seebeck_coefficient_at_that_power_factor_microvolt_per_K": {"300 K": null, "600 K": -134, "900 K": -133}, "gap_of_these_bands_eV": 2.55}, "structure": {"cell": {"a": 5.77, "b": 5.847, "c": 10.006, "beta": 125.3}, "sites": [["Sr", "4e", 0.2409, 0.0397, 0.7494], ["Cd", "2a", 0, 0, 0], ["Te", "2d", 0.5, 0, 0.5], ["O", "4e", 0.1927, 0.1903, 0.4613], ["O", "4e", 0.2685, 0.7318, 0.4544], ["O", "4e", 0.351, 0.0253, 0.2711]], "relaxed_in": "r²SCAN", "starting_structure": "a calculated one from the Open Quantum Materials Database"}, "ground_state": {"method": "r²SCAN", "program": "dft", "energy_above_hull_meV_per_atom": 0, "magnetic_order": "none"}, "notes_on_the_results": {"notes": ["The bands have a gap of 2.55 eV, against a gap of 2.56 eV without spin–orbit coupling.", "Within 0.3 eV of their bottom, the conduction bands have minima at Γ (one valley).", "The sums count the calculated bands' states within 1.2 eV of the band edges, with BoltzTraP2's limit on the Fermi function's argument (fd._FD_XMAX) set to 60. For the second set, our script finds the mean squared velocity at each energy in bins of 0.005 meV, on up to eight randomly shifted k-meshes.", "BoltzTraP2 interpolated the bands from 672 k-points that symmetry leaves distinct, and misses further points near the edges by about 1 meV. The crystal's lattice planes lie up to 8.2 Å apart, so each k-point near a band edge was put on a line of 12 across the zone, at right angles to those planes. As a check, the sums were repeated with lines of half as many, and with a Fourier series that is smoother from one line to the next, each time with other random shifts. That changes the given tables of Seebeck coefficients and conductivities by 5% or less, with a coefficient's size taken as at least 86 μV/K and at most 500. Any that it changes by over 5%, or doesn't give, is null, as is an axis's coefficient wherever its conductivity is. So is any mass or power factor that rests on one, or itself changes by over 10%, or whose best doping isn't settled.", "A Seebeck coefficient is also null where the Fermi level would lie over 0.5 eV beyond the gap, which wasn't calculated."]}, "run_times": {"this_property": ["r²SCAN+SOC single point with band energies, 3 runs (20 atoms, 36 k-points): from 22 s (bands at 46 k-points) to 98 s (bands at 136 k-points) on 16 vCPUs, summing to 2.7 min.", "r²SCAN+SOC single point with band energies, 3 runs (20 atoms, 36 k-points): from 59 s to 2.9 min (both of those: bands at 163 k-points) on 16 vCPUs (Intel Xeon), summing to 6.5 min.", "BoltzTraP2, band interpolation and Boltzmann transport, 3 runs (20 atoms, 19 bands): from 15 s (417 irreducible k-points) to 24 s (672 irreducible k-points) on 4 vCPUs (AMD EPYC), summing to 58 s.", "BoltzTraP2, band interpolation and search for valleys (20 atoms, 19 bands, 190 irreducible k-points): 2 s on 4 vCPUs (AMD EPYC).", "Together these used 2.5 vCPU-hours."]}}